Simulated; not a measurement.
{"formula": "ScNi6Si4", "space_group": "P-6m2", "property": "plasma frequency and Fermi velocity", "method": {"name": "r²SCAN", "program": "The DFT code and BoltzTraP2 26.3.1", "known_error": "In our tests on 28 metals, its plasma frequencies missed the measured ones by 13% in the median and were mostly too high, most of all in the magnets Fe and FeSn, at 1.7 and 2.6 times the measured."}, "notes": ["BoltzTraP2 interpolated the bands from 140 irreducible k-points. The sums over the Fermi surface are at 300 K, without spin–orbit coupling. The plasma frequency is Drude's, unscreened. All electrons are taken to have one mean free path λ, which isn't calculated. Correlations that make electrons heavier are left out."], "values": {"plasma_frequency_eV": 3.09, "rms_fermi_velocity_1e5_m_per_s": 2.99, "resistivity_times_mean_free_path_1e-16_ohm_m2": 18.9, "lowest_plasma_frequency_eV": 2.87, "highest_plasma_frequency_eV": 3.49, "resistivity_times_mean_free_path_along_best_axis_1e-16_ohm_m2": 14.0, "resistivity_times_mean_free_path_along_worst_axis_1e-16_ohm_m2": 23.0}, "structure": {"cell": {"a": 6.535, "c": 3.578}, "sites": [["Sc", "1a", 0, 0, 0], ["Ni", "3j", 0.5348, 0.4652, 0], ["Ni", "3k", 0.2025, 0.7975, 0.5], ["Si", "1c", "1/3", "2/3", 0], ["Si", "3k", 0.8078, 0.1922, 0.5]], "relaxed_in": "r²SCAN", "starting_structure": "a calculated one from the Alexandria database"}, "ground_state": {"method": "r²SCAN", "program": "dft", "energy_above_hull_meV_per_atom": 0, "magnetic_order": "none"}, "notes_on_the_results": {"notes": ["The plasma frequency is 2.87 eV in the ab plane and 3.49 along c, with a root mean square of 3.09. On their own k-mesh, these sums have 0.49 states per eV and atom at the Fermi level.", "The resistivity times λ is 23.0 × 10⁻¹⁶ Ω m² in the ab plane and 14.0 along c, with a harmonic mean of 18.9."]}, "run_times": {"this_property": ["r²SCAN single point with band energies (11 atoms, 396 k-points, bands at 56 k-points): 18 s on 4 vCPUs (AMD EPYC).", "r²SCAN single point with band energies, 2 runs (11 atoms, 396 k-points): 10 s (bands at 140 k-points) and 18 s (bands at 320 k-points) on 16 vCPUs (AMD EPYC).", "BoltzTraP2, band interpolation and Boltzmann transport, 2 runs (11 atoms, 6 bands): 7 s (56 irreducible k-points) and 8 s (140 irreducible k-points) on 4 vCPUs (AMD EPYC).", "Together these used 9.7 vCPU-minutes."]}}